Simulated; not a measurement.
{"formula": "Sc3C4", "space_group": "P4/mnc", "property": "surface energy and work function", "of": {"face": "(1 0 0)", "termination": "C (out of ScC3), with 2 Sc at 0.12 Å, ScC2 (out of ScC3) at 0.82 Å and 2 C at 1.15 Å beneath it as cut"}, "method": {"name": "r²SCAN on a slab", "program": "dft", "known_error": "In our r²SCAN tests, work functions were 0.2 eV too low on average and up to 0.7 (37 faces of 16 crystals), and five elements' mean surface energies within 21% of measurement; compounds' are untested."}, "notes": ["The surface stress is rough: in our test on one face of a metal, it went from 0.8 to 1.9 N/m with the mesh and the thickness.", "The cut isn't flat, but goes round some atoms.", "The cut breaks 33.7 Sc–Sc (3.20 to 3.69 Å) and 30.1 Sc–C (2.31 to 2.67 Å) bonds per nm², for the two new faces together.", "The slab is bare and stoichiometric. A learned potential (PET-OMat) chose its cut and starting positions, from which r²SCAN relaxed it. A reconstruction may have been missed, and no other thickness was tried."], "values": {"surface_energy_J_per_m2": 1.5, "work_function_eV": 2.64, "tensile_surface_stress_averaged_over_directions_N_per_m": 1.2, "outer_atoms_move_out_from_slab_middle_A": {"C": -0.15}}, "structure": {"cell": {"a": 7.502, "c": 15.034}, "sites": [["Sc", "2a", 0, 0, 0], ["Sc", "4e", 0, 0, 0.3123], ["Sc", "8h", 0.1985, 0.4032, 0], ["Sc", "16i", 0.1, 0.7127, 0.1434], ["C", "4e", 0, 0, 0.1569], ["C", "4e", 0, 0, 0.4574], ["C", "8g", 0.3502, 0.8502, 0.25], ["C", "8h", 0.1063, 0.6966, 0], ["C", "16i", 0.0975, 0.3071, 0.3322]], "relaxed_in": "r²SCAN", "starting_structure": "a calculated one from the Materials Project", "slab": {"atoms": 140, "thickness_A": 15.0, "surface_cell": {"a": 7.5, "b": 15.03, "gamma": 90.0}}}, "ground_state": {"method": "r²SCAN", "program": "dft", "energy_above_hull_meV_per_atom": 0, "magnetic_order": "none"}, "notes_on_the_results": {"notes": ["Another cut of this face gives 1.63 J/m²."]}, "run_times": {"this_property": ["The learned potential PET-OMat, first guess at the structure, which DFT may not use (70 atoms): 10 s on 4 vCPUs (AMD EPYC).", "The learned potential PET-OMat, screening and relaxations of candidate slabs, 5 runs: from 11 s (at most 112 atoms) to 14 min (at most 200 atoms, 4 faces) on 16 vCPUs, summing to 24 min.", "r²SCAN relaxation in a fixed cell, 5 runs (cell with vacuum): from 81 s (70 atoms, 25 k-points, 11 steps) to 10 min (140 atoms, 15 k-points, 12 steps) on 16 vCPUs (AMD EPYC), summing to 29 min.", "r²SCAN single point, 8 runs: from 70 s (70 atoms, 64 k-points, cell with vacuum) to 6.2 min (140 atoms, 32 k-points, cell with vacuum) on 16 vCPUs (AMD EPYC), summing to 31 min.", "Together these used 22 vCPU-hours.", "These runs were for 5 cuts of its faces together."]}}